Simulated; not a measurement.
{"formula": "Mg14FeZn", "space_group": "P-6m2", "property": "Bader charges", "method": {"name": "r²SCAN, with Bader's analysis of the density", "program": "our DFT code", "known_error": "In our tests on over 100 crystals, our DFT code's and VASP's mean charges of an element differed by 0.01 e in the median, and by about 0.3 e at most, in perchlorates, where our DFT code's match a calculation with all the electrons."}, "notes": ["Sites are numbered by element in the order of the structure's list, and are given only where an element's atoms differ by 0.05 e or more.", "A Bader charge is not an oxidation state: in a salt it's usually smaller, and in an alloy it also counts how the atoms share the space.", "Our own script averages the atoms' charges, and gives any maximum of the density on a bond between two like atoms of a non-metal or metalloid to those atoms.", "Electrons between the atoms, as in an electride, count as an atom's unless the density has a maximum there.", "The remaining notes are on the crystal's structure and ground state.", "r²SCAN puts the magnetic metals Cr, Fe and Co too low in energy beside many of their compounds, so one that has been made can seem unstable, most of all where that element is among its competing phases.", "r²SCAN can give a metal moments that are too large, or that the real one lacks, and can choose the wrong order."], "values": {"mean_charges_e": {"Mg": 0.6, "Fe": -4.22, "Zn": -2.65}, "charges_of_unlike_sites_e": {"Mg1": -2.06, "Mg2": 1.09, "Mg3": 0.95, "Mg4": 1.07}, "mean_basin_volumes_Å3": {"Mg": 15.6, "Fe": 57.6, "Zn": 43.0}, "electrons_outside_the_atoms_per_formula_unit": 1.58}, "structure": {"cell": {"a": 6.23, "c": 9.945}, "sites": [["Mg", "2g", 0, 0, 0.2501], ["Mg", "3j", 0.8332, 0.1668, 0], ["Mg", "3k", 0.8339, 0.1661, 0.5], ["Mg", "6n", 0.4945, 0.5055, 0.2493], ["Fe", "1c", "1/3", "2/3", 0], ["Zn", "1d", "1/3", "2/3", 0.5]], "relaxed_in": "r²SCAN", "starting_structure": "a calculated one from the Alexandria database"}, "ground_state": {"method": "r²SCAN", "program": "our DFT code", "energy_above_hull_meV_per_atom": 88, "magnetic_order": "antiferromagnetic"}, "notes_on_the_results": {"notes": ["The density has maxima away from the nuclei, whose 1.58 electrons per formula unit belong to no atom.", "The basins leave out 4% of the cell, where the density is under 0.001 electrons per bohr³ or belongs to no atom."]}, "run_times": {"this_property": ["Our DFT code, r²SCAN single point with Bader charges (32 atoms, 484 k-points, spin-polarised): 5.5 min on 16 vCPUs (Intel Xeon)."]}}